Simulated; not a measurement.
{"formula": "Ac2O2S", "space_group": "P-3m1", "property": "effective masses", "method": {"name": "r²SCAN without spin–orbit coupling or phonons, as the bare bands' conductivity masses, averaged over each edge's carriers at 300 K", "program": "The DFT code and BoltzTraP2 26.3.1", "known_error": "In our tests against HSE06 with spin–orbit coupling, r²SCAN's mean masses were 8% off for the electrons of 12 semiconductors and 13% off for the holes of nine, which were mostly too light."}, "notes": ["A carrier's mass is the harmonic mean over directions.", "The distance to the next band is the least at one k-point, among the states within 0.1 eV of the edge.", "Spin–orbit coupling on its heavy atoms can change the masses markedly.", "The remaining notes are on the crystal's structure and ground state.", "The gap in r²SCAN is typically 20 to 30% too narrow, by our tests."], "structure": {"cell": {"a": 4.212, "c": 7.204}, "sites": [["Ac", "2d", "1/3", "2/3", 0.2795], ["O", "2d", "1/3", "2/3", 0.627], ["S", "1a", 0, 0, 0]], "relaxed_in": "r²SCAN", "starting_structure": "a calculated one from the Alexandria database"}, "values": {"electron_mass_mₑ": 0.48, "electron_masses_by_direction_mₑ": {"in the ab plane": 0.47, "along c": 0.51}, "electron_density_of_states_mass_mₑ": 0.46, "effective_density_of_conduction_states_at_300_K_per_cm3": 7.9e+18, "conduction_bottom_at": "Γ", "distance_to_the_next_conduction_band_eV": 1.56, "hole_mass_mₑ": 2.6, "hole_masses_by_direction_mₑ": {"in the ab plane": 2.5, "along c": 2.9}, "hole_density_of_states_mass_mₑ": 4.8, "effective_density_of_valence_states_at_300_K_per_cm3": 2.6e+20, "valence_top_at": "A", "distance_to_the_next_valence_band_eV": 0.0}, "ground_state": {"method": "r²SCAN", "program": "dft", "energy_above_hull_meV_per_atom": 0, "magnetic_order": "none"}, "notes_on_the_results": {"notes": ["Two bands meet at the valence top, to within 5 meV."]}, "run_times": {"this_property": ["r²SCAN single point with band energies, 5 runs (5 atoms, 144 k-points): from 7 s (bands at 69 k-points) to 31 s (bands at 293 k-points) on 4 vCPUs, summing to 83 s.", "BoltzTraP2, band interpolation and Boltzmann transport (5 atoms, 4 bands, 479 irreducible k-points): 7 s on 4 vCPUs (Intel Xeon).", "Together these used 6.0 vCPU-minutes."]}}